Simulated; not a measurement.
{"formula": "Y10Si3Se7", "space_group": "C2/m", "property": "band gap", "method": {"name": "HSE06, without phonons or spin–orbit coupling", "program": "dft", "known_error": "In our tests HSE06 closed several narrow gaps, of up to 0.3 eV, and an optical one of 0.75 eV. A zero can also be false where the real crystal has a lower symmetry."}, "notes": ["The calculation keeps the crystal's symmetry, so it could miss a gap that needs orbitals or charges to order, or atoms to pair."], "structure": {"cell": {"a": 7.1, "b": 20.472, "c": 7.131, "beta": 109.69}, "sites": [["Y", "4i", 0.2418, 0, 0.7613], ["Y", "8j", 0.2503, 0.0996, 0.2494], ["Y", "8j", 0.2498, 0.2033, 0.735], ["Si", "2a", 0, 0, 0], ["Si", "4h", 0, 0.3023, 0.5], ["Se", "2d", 0, 0.5, 0.5], ["Se", "4g", 0, 0.2002, 0], ["Se", "4g", 0, 0.3989, 0], ["Se", "4h", 0, 0.0988, 0.5]], "relaxed_in": "r²SCAN", "starting_structure": "a guess, made by putting other elements into another crystal's structure, and relaxing or resizing it with learned potentials"}, "values": {"band_gap_eV": 0.0}, "ground_state": {"method": "r²SCAN", "program": "dft", "energy_above_hull_meV_per_atom": 0, "band_gap_eV": 0.0, "magnetic_order": "none"}, "run_times": {"this_property": ["HSE06 single point with band energies (20 atoms, 40 k-points, bands at 10 k-points): 44 s on 32 vCPUs (AMD EPYC)."]}}